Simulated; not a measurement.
{"formula": "Li3BS3", "space_group": "Pnma", "property": "point defect", "of": {"defect": "Li vacancy", "site": ["Li", "8d", 0.17, 0.5095, 0.6039]}, "method": {"name": "r²SCAN supercell at one k-point, searched from several starting structures in PBEsol, corrected for its size, and set against HSE06's band edges", "program": "VASP 6.6.1, with our DFT code for the band edges and the permittivity, and pydefect 0.10.1 for the correction", "known_error": "This sort of defect wasn't checked systematically, but donors' levels deeper than 0.1 eV were 0.4 eV from measured ones on average, and anion vacancies' 0.6 eV, and localised holes were up to 0.8 eV too deep; formation energies were 0.5 eV off for Schottky and Frenkel pairs, nearly all in halides, and a like calculation of neutral oxygen vacancies was 0.8 eV off."}, "notes": ["The remaining notes are on the crystal's structure and ground state.", "The gap in r²SCAN is typically 20 to 30% too narrow, by our tests."], "caution": "Some of these results are doubtful; see the notes after them.", "values": {"host_band_gap_eV": 4.13, "stable_charges": [0, -1], "further_charges_may_be_stable": true, "transition_levels": [{"charges": "0/-1", "above_valence_band_eV": 1.4, "below_conduction_band_eV": 2.73, "kind": "hole localised at the defect"}], "formation_energy_with_fermi_level_at_valence_band_top_eV": {"0": 0.85, "-1": 2.25}, "formation_energy_with_fermi_level_in_mid_gap_eV": 0.18, "growth_for_these_energies": {"favours_the_defect": "most", "chemical_potentials_from_elements_at_0_K_eV": {"Li": -2.29}, "in_equilibrium_with": ["elemental S", "solid Li₅B₇S₁₃ from the Materials Project"]}, "opposite_growth": {"chemical_potentials_from_elements_at_0_K_eV": {"Li": -1.87}, "in_equilibrium_with": ["solid Li₂S from the Materials Project", "solid Li₄B₉S₉ (structure by analogy)"], "adds_to_formation_energy_eV": 0.41}, "unpaired_electrons": {"0": 1, "-1": 0}, "capture_of_a_carrier": {"charge_before": 0, "captures": "electron", "zero_phonon_line_eV": 2.73, "relaxation_energy_eV": 0.91, "mean_phonon_energy_meV": 49, "huang_rhys_factor": 18.8, "classical_barrier_to_nonradiative_capture_eV": 0.9, "emission_peak_if_radiative_eV": 1.82, "emission_width_at_300_K_eV": 0.58}}, "structure": {"cell": {"a": 8.117, "b": 10.099, "c": 6.164}, "sites": [["Li", "4c", 0.0045, 0.25, 0.0479], ["Li", "8d", 0.17, 0.5095, 0.6039], ["B", "4c", 0.3809, 0.25, 0.8824], ["S", "4c", 0.2976, 0.25, 0.1584], ["S", "8d", 0.078, 0.5939, 0.2417]], "relaxed_in": "r²SCAN", "starting_structure": "a measured one from the Crystallography Open Database"}, "ground_state": {"method": "r²SCAN", "program": "our DFT code", "energy_above_hull_meV_per_atom": 0, "magnetic_order": "none"}, "notes_on_the_results": {"notes": ["Charges from +1 to −1 were calculated, in a supercell of 56 atoms whose images lie 10.2 Å apart. There, at one mean-value k-point, away from Γ, VASP relaxed eight defect structures with PBEsol, and then, with r²SCAN, the best at each charge that the defect held. A relaxation stops, often at its first step in the second functional, once it is predicted to gain under 4 meV more in the first or 8 meV in the second, and that gain is counted. One that runs out of steps may have up to 50 meV left. The size correction (after Kumagai and Oba) uses a static permittivity of 5.4 to 7.3 by axis. Of two sites it is on the one that is lowest at a charge of −1, by 0.14 eV in PBEsol. Its other charges were started only there, and on another site its levels may differ.", "Aligned by the mean electrostatic potential, HSE06's valence-band top lies 0.46 eV below r²SCAN's, and its conduction-band bottom 0.18 eV above r²SCAN's, whose gap is 3.49 eV with the supercell's settings. Unless it is said below, a deep level stays put while those edges move, so its depth changes by that edge's shift.", "At the level (0/−1) the hole is localised on a pair of S that were 3.16 Å apart. Its energy is taken from the orbital that it empties, in the distorted cell with that orbital filled, since r²SCAN would spread it out, and moves with the valence-band top from r²SCAN to HSE06. It isn't known whether the defect can turn positive, since no starting structure put a second hole into the first one's distortion.", "At a charge of −1, its 4 nearest S (at first 2.45 to 2.50 Å away) move about 0.1 Å outwards, and its nearest B (at first 2.82 Å away) moves about 0.05 Å outwards. At a charge of 0 the defect has the localised hole. It is shared by two S, which close from 3.16 to 2.90 Å and hold 59% and 28% of its orbital.", "At a charge of 0 the defect can capture an electron from the conduction-band bottom, which frees 2.73 eV. The atoms then move, by 2.3 amu^½ Å in mass-weighted distance, and give 0.91 eV to phonons, so the emission peaks at 1.82 eV. Of that relaxation, 0.25 eV is the correction for the cell's size, mostly for the ions' polarisation beyond it. The motion and its forces are only those within the cell. By the forces that set off that motion, the phonons' mean energy is 49 meV, and so the Huang–Rhys factor is 19. That makes the band 0.50 eV wide at half its height in the cold, and 0.58 eV at 300 K. The two states' parabolas cross 0.90 eV up, which is the classical barrier to capture without light. Any error in HSE06's gap passes into these energies. Stiff modes rule the phonons' mean energy, so the Huang–Rhys factor is a lower bound. The electron is taken from its band's edge, though by this method it first traps itself in this crystal, by 0.31 eV, which would lower the zero-phonon line by as much. In our tests in GaN, this method's emission peaks were 0.15 to 0.9 eV too low.", "By this method a hole also traps itself in the perfect crystal, by 0.45 eV, so no more than the rest of its depth binds it to the defect.", "With the Fermi level less than 1.88 eV below the conduction-band bottom its energy is below zero, so it would form until it had pushed the Fermi level back.", "HSE06 often makes so wide a gap too narrow, by a few tenths of an eV or, in the widest, by over 2 eV, so levels may lie further from one edge or both than is given, and one just inside the true gap may be missed. The edges' error also passes into the formation energies of charged states, and of those with a shallow or localised carrier.", "The remaining notes are on the crystal's structure and ground state.", "Only estimates put some other structures of this formula higher, so one may still be lower. They rest partly on a stored DFT result in ABINIT's r²SCAN, shifted by a fit to the scale of our DFT code's r²SCAN, and partly on a structure that a learned potential relaxed, and DFT didn't."]}, "run_times": {"this_property": ["Our DFT code, r²SCAN single point (28 atoms, 24 k-points): 9 s on 4 vCPUs (AMD EPYC).", "Our DFT code, HSE06 single point with band energies (28 atoms, 12 k-points, bands at 4 k-points): 93 s on 16 vCPUs (AMD EPYC).", "Our DFT code, r²SCAN single point with band energies (28 atoms, 54 k-points, bands at 4 k-points): 5 s on 16 vCPUs (AMD EPYC).", "Our DFT code, r²SCAN DFPT Γ-point phonons, permittivity and Born charges with their ground state (28 atoms, 24 k-points, further k-points of its own for the field's response): 48 s on 16 vCPUs (AMD EPYC).", "pydefect, finite-size charge corrections, 18 runs: 2 to 9 s each on 4 vCPUs (AMD EPYC), summing to 97 s.", "Its runs, timed or not, include those on the perfect crystal, and any on an element, but not those behind its hull of competing phases."]}}